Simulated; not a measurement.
{"material": "amorphous Si₅₁La₃₄B₁₅ oxide", "family": "silicate glasses and oxynitrides", "design": {"base": "Si", "second": "B", "second_percent": 15, "third": "La", "third_percent": 34, "fourth": null, "fourth_percent": 0, "nitrogen": 0}, "nominal_atomic_percent": {"B": 5.44, "La": 12.34, "O": 63.7, "Si": 18.51}, "method": "One cell of this glass, which learned potentials quenched from the melt and DFT then relaxed. One cell's values scatter about the glass's. Springs kept the hot anions from pairing. So fast a quench leaves more disorder than a real glass has, and the composition may really crystallise or unmix. VASP then calculated the cells in r²SCAN+rVV10 at one k-point, without spin. A cell counts as relaxed if no force is over 0.15 eV/Å. A learned potential proposes how the ions follow a strain or a field, and directions in which it slides are pinned. That can leave one cell's modulus a fifth too high. The moduli are Voigt's averages, an upper bound. Neighbours are counted within 1.32 times the cation's usual distance to its three nearest anions, and their means are over the cations. The mean bond length averages each kind of bond's median. The formation energy is from the elements' crystals and molecules, whose runs had their own cutoff and k-meshes, with no correction. The electrons' responses are plain r²SCAN's. The spectrum is of independent electrons on a finer mesh, with the empty bands raised by HSE06's shift. Tauc's line is fitted where α is 30,000 to 200,000 per cm, and no gap is given where it ends well below the cells' lowest transitions. The index is at 633 nm, from ε∞ in a finite field, with that spectrum's dispersion.", "check_against_measurements": {"summary": "Against measurements on dense films and bulk glasses of oxides and oxynitrides, this method's mean error, and its root-mean-square error in a change, were: density 1% low and 5% (45 cases); Young's modulus 18% low and 21% (29 cases); index 1% high and 3% (34 cases); dielectric constant κ 3% low and 37% (76 cases); Tauc gap 13% low and 23% (31 cases, and 1 with no value). Over amorphous materials of all sorts, they were 1% high and 2% for 50 bond lengths, and 1% high and 13% for 53 coordination numbers. No formation energy or thermal conductivity was compared.", "properties": {"density": {"bar": "met", "least_change_taken_as_resolved": "12%"}, "Young's modulus": {"bar": "missed, with an error in a change of 21% (23% among films), against a bar of 11% and 64% for predicting no change", "least_change_taken_as_resolved": "26%"}, "refractive index": {"bar": "missed, with an error in a change of 4.1% among films, against a bar of 3.5% and 19% for predicting no change", "least_change_taken_as_resolved": "7%"}, "dielectric constant κ": {"bar": "missed, with an error in a change of 37% (45% among films), against a bar of 15% and 90% for predicting no change", "least_change_taken_as_resolved": "45%"}, "Tauc gap": {"bar": "missed, with an error in a change of 23%, against a bar of 9% and 39% for predicting no change", "least_change_taken_as_resolved": "26%"}, "mean bond length": {"bar": "missed, with an error in a change of 2.7% among films, against a bar of 2% and 22% for predicting no change", "least_change_taken_as_resolved": "4%"}, "mean coordination number": {"bar": "missed, with an error in a change of 13% (15% among films), against a bar of 10% and 69% for predicting no change", "least_change_taken_as_resolved": "17%"}}}, "known_limit": "In the comparison with measurements, five of nine films with much La or Zr had a calculated κ of 1.6 to 1.8 times the measured one, though two of LaLuO₃ had a third too little. So a rise in κ that comes from adding either may not be real.", "atoms_in_the_cell": {"B": 6, "La": 12, "O": 63, "Si": 18}, "density_g_per_cm3": 3.816, "youngs_modulus_gpa": 65.027, "mean_coordination": 4.833, "mean_bond_length_angstrom": 2.041, "formation_energy_ev_per_atom": -3.202, "bulk_modulus_gpa": 57.31, "shear_modulus_gpa": 24.802, "failures": [], "structure_from_the_learned_potential": {"cubic_cell_side_angstrom": 11.248, "positions_angstrom": {"B": [[0.574, 8.235, 3.949], [6.865, 2.439, 6.158], [3.0, 7.819, 5.827], [0.77, 2.8, 10.11], [0.154, 7.396, 0.514], [0.262, 3.965, 8.013]], "La": [[5.221, 0.351, 8.906], [0.258, 5.624, 5.813], [10.06, 2.185, 5.412], [3.788, 4.565, 6.964], [2.844, 2.273, 1.226], [8.51, 3.622, 8.881], [7.599, 10.03, 4.331], [5.825, 6.727, 9.534], [10.509, 4.096, 1.602], [2.746, 10.861, 4.244], [2.442, 6.38, 2.676], [1.549, 8.583, 8.179]], "O": [[5.391, 1.544, 3.589], [5.215, 9.686, 3.897], [6.382, 4.388, 9.788], [6.475, 7.97, 5.214], [8.265, 9.594, 11.194], [10.843, 6.997, 7.707], [5.626, 7.207, 2.867], [10.842, 10.032, 7.174], [4.628, 11.116, 10.97], [10.241, 1.777, 2.723], [4.71, 2.668, 8.495], [0.409, 6.877, 3.859], [5.597, 3.007, 5.836], [4.087, 0.668, 5.896], [6.734, 1.049, 5.785], [2.038, 0.044, 11.217], [6.563, 2.247, 1.266], [2.713, 10.797, 8.693], [3.258, 8.972, 0.699], [1.474, 4.31, 7.55], [6.652, 6.965, 0.404], [6.601, 9.434, 9.093], [2.763, 9.108, 6.111], [2.755, 2.112, 3.707], [8.403, 7.335, 6.691], [5.846, 6.245, 7.123], [7.944, 3.009, 6.599], [0.679, 3.343, 4.933], [3.391, 0.026, 2.043], [10.285, 1.38, 7.627], [9.483, 10.321, 2.268], [9.115, 8.375, 9.082], [1.608, 1.921, 9.448], [8.837, 10.872, 8.884], [3.859, 7.439, 4.743], [0.699, 2.821, 0.2], [7.814, 5.718, 2.488], [8.748, 0.905, 0.626], [7.114, 1.69, 9.926], [9.594, 4.501, 4.028], [1.562, 4.061, 2.506], [9.33, 10.969, 5.304], [1.122, 7.881, 10.857], [10.389, 4.07, 7.217], [7.297, 3.37, 3.568], [2.821, 4.733, 4.627], [0.182, 10.915, 9.435], [3.226, 6.414, 0.575], [0.28, 6.2, 1.094], [0.602, 0.197, 5.103], [2.414, 6.826, 6.556], [7.823, 0.837, 3.053], [7.978, 8.332, 2.273], [7.326, 5.517, 5.074], [8.496, 5.905, 8.824], [10.904, 8.891, 4.799], [1.616, 8.816, 3.336], [8.723, 3.375, 0.072], [4.249, 3.208, 11.086], [3.372, 7.877, 9.512], [4.08, 5.106, 9.148], [11.237, 3.655, 9.358], [10.338, 8.235, 0.835]], "Si": [[9.055, 9.087, 1.233], [2.802, 7.706, 11.003], [5.211, 8.117, 4.156], [8.041, 4.808, 3.827], [4.874, 3.762, 9.715], [6.974, 7.007, 1.925], [6.729, 2.064, 2.836], [5.201, 1.511, 5.215], [7.011, 6.688, 6.139], [9.25, 0.703, 2.126], [1.981, 3.479, 4.007], [3.413, 10.573, 0.605], [10.806, 10.335, 5.549], [10.3, 11.19, 8.274], [1.679, 0.305, 9.642], [7.727, 2.082, 0.097], [9.279, 7.098, 8.104], [8.124, 9.568, 9.557]]}}, "structure_relaxed_by_dft": {"cubic_cell_side_angstrom": 11.219, "positions_angstrom": {"B": [[0.578, 8.198, 3.928], [6.822, 2.458, 6.134], [2.978, 7.796, 5.81], [0.771, 2.798, 10.089], [0.152, 7.388, 0.489], [0.259, 3.941, 7.981]], "La": [[5.195, 0.338, 8.873], [0.246, 5.618, 5.787], [10.036, 2.167, 5.396], [3.769, 4.571, 6.951], [2.842, 2.246, 1.226], [8.493, 3.621, 8.848], [7.531, 10.035, 4.308], [5.798, 6.715, 9.524], [10.484, 4.105, 1.601], [2.71, 10.837, 4.243], [2.472, 6.37, 2.654], [1.535, 8.561, 8.165]], "O": [[5.381, 1.527, 3.567], [5.17, 9.665, 3.894], [6.363, 4.38, 9.756], [6.451, 7.958, 5.2], [8.219, 9.58, 11.177], [10.828, 6.984, 7.693], [5.598, 7.18, 2.85], [10.809, 9.999, 7.176], [4.624, 11.068, 10.943], [10.263, 1.774, 2.719], [4.701, 2.647, 8.474], [0.419, 6.837, 3.818], [5.544, 3.015, 5.802], [4.073, 0.649, 5.904], [6.702, 1.063, 5.766], [2.033, 0.021, 11.2], [6.554, 2.235, 1.253], [2.702, 10.766, 8.673], [3.262, 8.92, 0.711], [1.473, 4.277, 7.515], [6.664, 6.962, 0.392], [6.58, 9.387, 9.054], [2.728, 9.087, 6.083], [2.774, 2.111, 3.728], [8.384, 7.33, 6.684], [5.824, 6.239, 7.111], [7.902, 3.027, 6.573], [0.674, 3.346, 4.91], [3.382, 0.012, 2.053], [10.256, 1.387, 7.614], [9.483, 10.299, 2.264], [9.11, 8.366, 9.075], [1.62, 1.917, 9.434], [8.796, 10.851, 8.859], [3.838, 7.407, 4.731], [0.698, 2.817, 0.21], [7.802, 5.705, 2.478], [8.752, 0.909, 0.617], [7.112, 1.691, 9.884], [9.575, 4.483, 4.022], [1.587, 4.057, 2.492], [9.276, 10.904, 5.311], [1.132, 7.866, 10.8], [10.357, 4.049, 7.18], [7.262, 3.372, 3.565], [2.825, 4.738, 4.622], [0.167, 10.899, 9.435], [3.231, 6.371, 0.545], [0.281, 6.19, 1.07], [0.57, 0.187, 5.095], [2.391, 6.808, 6.548], [7.843, 0.865, 3.056], [7.962, 8.316, 2.283], [7.31, 5.509, 5.069], [8.486, 5.894, 8.814], [10.902, 8.83, 4.82], [1.616, 8.789, 3.31], [8.712, 3.38, 0.081], [4.246, 3.191, 11.075], [3.386, 7.865, 9.472], [4.048, 5.081, 9.137], [11.201, 3.642, 9.331], [10.315, 8.232, 0.803]], "Si": [[9.033, 9.072, 1.234], [2.807, 7.675, 10.958], [5.188, 8.091, 4.14], [8.019, 4.8, 3.821], [4.859, 3.742, 9.696], [6.962, 6.998, 1.92], [6.719, 2.058, 2.823], [5.16, 1.507, 5.192], [6.994, 6.684, 6.127], [9.259, 0.708, 2.118], [1.988, 3.48, 4.0], [3.415, 10.523, 0.617], [10.757, 10.28, 5.546], [10.263, 11.165, 8.264], [1.672, 0.302, 9.63], [7.721, 2.08, 0.088], [9.262, 7.092, 8.093], [8.097, 9.543, 9.542]]}}, "run_times": ["melt and quench on the learned potential PET-MAD-S 1.6 (with VASP's single points, to correct its pressure), 6 runs (99 to 102 atoms): 5,906 to 7,554 s each on 4 vCPUs (AMD EPYC).", "r²SCAN+rVV10 relaxation in VASP, 6 runs (99 to 102 atoms): 336 to 1,989 s each on 16 vCPUs (AMD EPYC, Intel Xeon).", "r²SCAN response to a field in VASP, 4 runs (99 to 102 atoms): 989 to 2,561 s each on 16 vCPUs (AMD EPYC, Intel Xeon).", "r²SCAN response to a field in VASP (again, by damped steps, as the Born charges had missed their sum rule), 2 runs (99 to 102 atoms): 1,177 to 2,355 s each on 16 vCPUs (AMD EPYC, Intel Xeon).", "r²SCAN+rVV10 force constants in VASP, 4 runs (99 to 102 atoms): 582 to 1,969 s each on 16 vCPUs (AMD EPYC, Intel Xeon).", "r²SCAN+rVV10 elastic constants in VASP, 6 runs (99 to 102 atoms): 885 to 4,131 s each on 16 vCPUs (AMD EPYC, Intel Xeon).", "HSE06 levels in VASP, 4 runs (99 to 102 atoms): 224 to 403 s each on 16 vCPUs (AMD EPYC).", "r²SCAN optical spectrum in VASP, 4 runs (99 to 102 atoms): 630 to 1,383 s each on 16 vCPUs (AMD EPYC, Intel Xeon)."]}